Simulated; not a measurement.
{"material": "amorphous As₂₀In₁₈Se₆₂", "family": "infrared chalcogenide glasses", "design": {"base": "Se", "second": "As", "second_percent": 20, "third": "In", "third_percent": 18, "fourth": null, "fourth_percent": 0}, "nominal_atomic_percent": {"As": 20.0, "In": 18.0, "Se": 62.0}, "method": "A learned potential (a NEP) made 4 melts of about 100 atoms at 1400 K. The DFT code then cooled them on r²SCAN+rVV10's own forces, from 1200 to 300 K at 14 K/ps under 0.3 GPa, at Γ, with large-core PAW datasets, a cutoff of 300 eV, a smearing of 0.15 eV, steps of 10 fs and a loose convergence of the electrons. It then relaxed the atoms and the volume at 0 K, with its usual datasets. The load was chosen to bring six trial glasses near their measured densities when a learned potential cooled them. So fast a quench leaves more disorder than a real glass has, and the composition may really crystallise or unmix. The DFT code calculated the cells in r²SCAN+rVV10 at Γ, without spin. A cell counts as relaxed if no force is over 0.15 eV/Å. A learned potential proposes how the ions follow a strain or a field, and directions in which it slides are pinned. That can leave one cell's modulus a fifth too high. The moduli are Voigt's averages, an upper bound. Neighbours are counted within 0.4 Å of the sum of their covalent radii but not across four-membered rings, and their means are over the atoms. The mean bond length averages each kind of bond's median. The formation energy is from the elements' crystals, in the same build and at the same cutoff but on their own k-meshes, with no correction. The electrons' responses are plain r²SCAN's. ε∞ and the Born charges are by perturbation theory, on a shifted 2×2×2 mesh. The spectrum is the DFT code's, of independent electrons on a 2×2×2 mesh, with the empty bands raised by HSE06's shift. Tauc's line is fitted where α is 100,000 to 400,000 per cm. The index is at 1550 nm, from that spectrum alone. The index leaves out the defects' absorption, below the Tauc gap or under 0.25 eV in r²SCAN. From that cut up to the foot of the range of Tauc's fit, or to 0.2 eV above the cut if that is higher, ε₂ is capped by a curve of Tauc's form, (1 − cut/E)², which is scaled to meet the spectrum there, so that ε₂ falls to zero with no step. That shape is a choice. The index's standard error holds the cut and the cap still. A nearly gapless cell's index can be a fifth from the others'. In plain r²SCAN the mean gap of the cells is 1.26 eV at Γ, but 1.18 eV on the spectrum's mesh, so a gap at Γ can overstate a cell's band gap.", "check_against_measurements": "None of these values has been checked against measurements.", "density_g_per_cm3": {"mean": 4.847, "standard_error": 0.035, "cells": 4}, "youngs_modulus_gpa": null, "refractive_index": {"mean": 2.773, "standard_error": 0.028, "cells": 4}, "static_dielectric_constant": {"mean": 13.919, "standard_error": 0.351, "cells": 4}, "tauc_gap_ev": {"mean": 1.608, "standard_error": 0.024, "cells": 4}, "mean_coordination": {"mean": 2.89, "standard_error": 0.026, "cells": 4}, "mean_bond_length_angstrom": {"mean": 2.544, "standard_error": 0.007, "cells": 4}, "formation_energy_ev_per_atom": {"mean": -0.262, "standard_error": 0.003, "cells": 4}, "reuss_lower_bound_on_youngs_modulus_gpa": null, "neighbours": {"As": {"As": {"number": 0.35, "median_distance_angstrom": 2.506}, "In": {"number": 0.05, "median_distance_angstrom": 2.683}, "Se": {"number": 2.612, "median_distance_angstrom": 2.417}}, "In": {"As": {"number": 0.056, "median_distance_angstrom": 2.683}, "Se": {"number": 4.347, "median_distance_angstrom": 2.651}}, "Se": {"As": {"number": 0.843, "median_distance_angstrom": 2.417}, "In": {"number": 1.262, "median_distance_angstrom": 2.651}, "Se": {"number": 0.306, "median_distance_angstrom": 2.368}}}, "spectrum": {"note": "Near and below the gap it includes the defect states that so fast a quench leaves. There one cell's transition can dominate, and so coarse a mesh can exaggerate it.", "photon_energy_ev": [0.6, 1.1, 1.6, 2.1, 2.6, 3.1, 3.6, 4.1, 4.6], "epsilon_2": [0.0, 0.0, 0.037, 1.647, 4.712, 7.241, 9.023, 9.561, 9.371]}, "each_cells_hse06_gap_between_levels_at_gamma_ev": [1.853, 1.708, 1.748, 1.575], "hse06_shift_of_the_spectrum_ev": 0.491, "each_cells_refractive_index": [2.712, 2.804, 2.833, 2.742], "notes_on_the_results": {"why_null": "Values of youngs_modulus_gpa and reuss_lower_bound_on_youngs_modulus_gpa that aren't known to be sound are left out.", "remarks": ["HSE06's highest filled and lowest empty levels at Γ may be a defect's.", "HSE06's shift is how much further apart it puts the six levels on each side of the gap, on average, than r²SCAN does.", "Tauc's line is fitted to the cells' mean r²SCAN spectrum of independent electrons, raised by HSE06's shift, where α is 100,000 to 400,000 cm⁻¹.", "The cells that have a spectrum have a mean density of 4.847 g/cm³.", "The index depends on the place and the shape of its cut. With a linear ramp from 0.2 eV below the cut to 0.2 eV above it, in place of the cap, it would be 2.774."]}, "run_times": ["melt and quench on a learned NEP in LAMMPS, and an anneal on PET-MAD-S 1.6, of which only 4 hot melts are used here, 6 runs (100 atoms): 1,077 to 1,555 s each on 4 vCPUs (AMD EPYC).", "r²SCAN+rVV10 dynamics in the DFT code, for one of a quench's four stages, 16 runs (100 atoms): 161 to 326 s each on one H100.", "r²SCAN+rVV10 relaxation, 4 runs (100 atoms): 87 to 115 s each on 8 vCPUs (AMD EPYC).", "r²SCAN optical spectrum and HSE06 levels in the DFT code, 4 runs (100 atoms): 130 to 312 s each on 16 vCPUs (AMD EPYC, Intel Xeon).", "r²SCAN+rVV10 elastic constants in the DFT code, with the ions' moves proposed by the learned potential PET-MAD-S 1.6, 4 runs (100 atoms): 164 to 298 s each on 16 vCPUs (AMD EPYC).", "r²SCAN response to a field in the DFT code, 4 runs (100 atoms): 20 to 25 s each on one H100.", "r²SCAN+rVV10 force constants in the DFT code, along moves proposed by the learned potential PET-MAD-S 1.6, 4 runs (100 atoms): 117 to 260 s each on 16 vCPUs (AMD EPYC, Intel Xeon)."]}